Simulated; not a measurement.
{"formula": "Ba2Si5N8", "space_group": "Pmn2_1", "property": "point defect", "of": {"defect": "interstitial Ba"}, "method": {"name": "r²SCAN supercell at one k-point, searched from several starting structures in PBEsol, corrected for its size, and set against HSE06's band edges", "program": "VASP 6.6.1, with our DFT code for the band edges and the permittivity, and pydefect 0.10.1 for the correction"}, "notes": ["Charges from +2 to 0 were calculated, in a supercell of 120 atoms whose images lie 11.7 Å apart. There, at one mean-value k-point, away from Γ, VASP relaxed six defect structures with PBEsol, and then, with r²SCAN, the best at each charge that the defect held. A relaxation stops, often at its first step in the second functional, once it is predicted to gain under 4 meV more in the first or 8 meV in the second, and that gain is counted. One that runs out of steps may have up to 50 meV left. The size correction (after Kumagai and Oba) uses a static permittivity of 10.2 to 12.2 by axis.", "Only its likeliest places were calculated, so a lower one may have been missed. Only the nearest neighbours are listed, so longer bonds may be left out.", "The remaining notes are on the crystal's structure and ground state.", "The gap in r²SCAN is typically 20 to 30% too narrow, by our tests."], "caution": "Some of these results are doubtful; see the notes after them.", "values": {"stable_charges": null, "transition_levels": null}, "structure": {"cell": {"a": 5.784, "b": 6.968, "c": 9.387}, "sites": [["Ba", "2a", 0, 0.1201, 0], ["Ba", "2a", 0, 0.1442, 0.3676], ["Si", "2a", 0, 0.5804, 0.9072], ["Si", "2a", 0, 0.6001, 0.4712], ["Si", "2a", 0, 0.9475, 0.6903], ["Si", "4b", 0.2493, 0.6639, 0.1887], ["N", "2a", 0, 0.4235, 0.6031], ["N", "2a", 0, 0.5818, 0.0973], ["N", "2a", 0, 0.8014, 0.8386], ["N", "2a", 0, 0.8242, 0.5327], ["N", "4b", 0.2383, 0.0947, 0.6982], ["N", "4b", 0.2469, 0.554, 0.3611]], "relaxed_in": "r²SCAN", "starting_structure": "a calculated one from the Materials Project"}, "ground_state": {"method": "r²SCAN", "program": "our DFT code", "energy_above_hull_meV_per_atom": 0, "magnetic_order": "none"}, "notes_on_the_results": {"notes": ["The band edges are HSE06's, by our DFT code, 4.1 eV apart. Aligned by the mean electrostatic potential, HSE06's valence-band top lies 0.63 eV below r²SCAN's, and its conduction-band bottom 0.23 eV above r²SCAN's, whose gap is 3.27 eV with the supercell's settings. Unless it is said below, a deep level stays put while those edges move, so its depth changes by that edge's shift.", "The defect's levels aren't settled, since at a charge of +1 a run didn't finish or didn't settle.", "The study goes on without counting those runs of the defect, so none of the numbers below is settled. As the Fermi level rises through the gap, the defect's charge goes from +2 to +1, then 0. (+2/+1) lies 2.81 eV above the valence-band top and 1.32 eV below the conduction-band bottom: its electron traps itself on and around one Ba (one with 8 N neighbours). That comes from the closed shell's own orbital, counted from the band edge, which avoids the self-interaction that spreads such a carrier. This level moves with that edge, so HSE06's shift is no part of its depth. In our tests an electron that spreads this far over its neighbours came out up to 1 eV deeper than in HSE06, where that charge often wasn't stable. (+1/0) isn't settled: it comes out 3.82 eV above the valence-band top and 0.31 eV below the conduction-band bottom, but would move towards the trapped electron's level by as much as that one is too deep. The crossing (+2/0) doesn't depend on that, and lies 3.32 eV above the valence-band top.", "At a charge of +2, it has 6 N at 2.47 to 2.90 Å, 3 Si at 2.84 to 2.99 Å and 2 Ba at 2.88 Å. At a charge of 0, it has 6 N at 2.50 to 3.02 Å, 2 Ba at 2.79 to 2.83 Å and 2 Si at 2.86 Å. At a charge of +1 the defect has the trapped electron. 38% of its orbital is on one Ba, with 36% in all on two more Ba nearby. The first Ba's 8 bonds to N, of 2.47 to 3.24 Å, change by between −0.07 and +0.15 Å.", "Formation energy, not settled: 6.96 eV with the Fermi level in mid-gap (2.83 eV at the valence-band top and 9.46 eV at the conduction-band bottom), under the conditions of growth that favour the defect most, with a chemical potential, counted from the element at 0 K, of −0.82 eV for Ba, in equilibrium with solid BaSiN₂ from the Materials Project and solid Ba₃Si₄ from the Materials Project. Under the conditions that favour it least, it costs 1.08 eV more.", "At a charge of +1 the defect can capture a hole from the valence-band top, which frees 2.81 eV. Its luminescence isn't settled, since its levels aren't, so these numbers are only for information. The atoms then move, by 2.2 amu^½ Å in mass-weighted distance, and give 0.48 eV to phonons, so the emission peaks at 2.33 eV. Of that relaxation, 0.20 eV is the correction for the cell's size, mostly for the ions' polarisation beyond it. The motion and its forces are only those within the cell. By the forces that set off that motion, the phonons' mean energy is 63 meV, and so the Huang–Rhys factor is 7.6. That makes the band 0.41 eV wide at half its height in the cold, and 0.45 eV at 300 K. The two states' parabolas cross 2.8 eV up, which is the classical barrier to capture without light. Any error in HSE06's gap passes into these energies.", "At a charge of +1 at least one starting structure didn't settle, or rearranged the whole cell, and is left out. No run was made at a negative charge, since the search stops where PBEsol shows no level of the defect's own for more electrons, so such a state isn't ruled out."], "on_the_method": {"known_error": "This sort of defect wasn't checked systematically, but donors' levels deeper than 0.1 eV were 0.4 eV from measured ones on average, and anion vacancies' 0.6 eV; formation energies were 0.5 eV off for Schottky and Frenkel pairs, nearly all in halides, and a like calculation of neutral oxygen vacancies was 0.8 eV off."}}, "run_times": {"this_property": ["Our DFT code, r²SCAN single point (30 atoms, 24 k-points): 14 s on 4 vCPUs (AMD EPYC).", "Our DFT code, HSE06 single point with band energies (30 atoms, 18 k-points, bands at 2 k-points): 1.9 min on 16 vCPUs (AMD EPYC).", "Our DFT code, r²SCAN single point with band energies (30 atoms, 75 k-points, bands at 4 k-points): 9 s on 16 vCPUs (AMD EPYC).", "Our DFT code, r²SCAN DFPT Γ-point phonons, permittivity and Born charges with their ground state (30 atoms, 24 k-points, further k-points of its own for the field's response): 82 s on 16 vCPUs (AMD EPYC).", "pydefect, finite-size charge corrections, 9 runs: 2 to 11 s each on 4 vCPUs (AMD EPYC), summing to 48 s.", "Its runs, timed or not, include those on the perfect crystal, and any on an element, but not those behind its hull of competing phases."]}}